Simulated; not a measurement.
{"formula": "Hf5Al2C3", "space_group": "R-3m", "property": "Bader charges", "method": {"name": "r²SCAN, with Bader's analysis of the density", "program": "our DFT code", "known_error": "In our tests on over 100 crystals, our DFT code's and VASP's mean charges of an element differed by 0.01 e in the median, and by about 0.3 e at most, in perchlorates, where our DFT code's match a calculation with all the electrons."}, "notes": ["Sites are numbered by element in the order of the structure's list, and are given only where an element's atoms differ by 0.05 e or more.", "A Bader charge is not an oxidation state: in a salt it's usually smaller, and in an alloy it also counts how the atoms share the space.", "Our own script averages the atoms' charges, and gives any maximum of the density on a bond between two like atoms of a non-metal or metalloid to those atoms.", "Electrons between the atoms, as in an electride, count as an atom's unless the density has a maximum there.", "The values leave out spin–orbit coupling."], "values": {"mean_charges_e": {"Hf": 1.68, "Al": -0.9, "C": -2.2}, "charges_of_unlike_sites_e": {"Hf1": 1.98, "Hf2": 1.58, "Hf3": 1.63, "C1": -2.25, "C2": -2.17}, "mean_basin_volumes_Å3": {"Hf": 13.5, "Al": 24.3, "C": 13.8}}, "structure": {"cell": {"a": 3.275, "c": 50.915}, "sites": [["Hf", "3a", 0, 0, 0], ["Hf", "6c", 0, 0, 0.1912], ["Hf", "6c", 0, 0, 0.283], ["Al", "6c", 0, 0, 0.0964], ["C", "3b", 0, 0, 0.5], ["C", "6c", 0, 0, 0.3606]], "relaxed_in": "r²SCAN", "starting_structure": "a calculated one, made by putting other elements into a structure from the Materials Project or the Crystallography Open Database and relaxing it with the learned potential PET-OMat"}, "ground_state": {"method": "r²SCAN", "program": "our DFT code", "energy_above_hull_meV_per_atom": 10, "magnetic_order": "none"}, "run_times": {"this_property": ["Our DFT code, r²SCAN single point with Bader charges (10 atoms, 625 k-points): 32 s on 4 vCPUs (AMD EPYC)."]}}